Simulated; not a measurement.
{"formula": "TlGeF3", "space_group": "P2_1/m", "property": "band gap", "method": {"name": "HSE06, without phonons or spin–orbit coupling, but for the values that name the coupling", "program": "dft"}, "notes": ["HSE06's band edges were sought on its k-mesh, at points where the ground state's bands lie at or near their edges, and where its own levels pointed to a narrower gap. So a place that symmetry doesn't fix is usually taken from those bands, and is only rough.", "The change that spin–orbit coupling makes to the gap is from HSE06 made self-consistent with it.", "In our tests on five halides of Tl or Pb, HSE06's gap with the coupling was 0.4 to 1.0 eV narrower than the measured one.", "Coordinates of k are in the reciprocal axes of the conventional cell."], "structure": {"cell": {"a": 4.748, "b": 5.782, "c": 7.025, "beta": 105.87}, "sites": [["Tl", "2e", 0.1557, 0.25, 0.2983], ["Ge", "2e", 0.4365, 0.25, 0.8537], ["F", "2e", 0.8064, 0.25, 0.8188], ["F", "4f", 0.3163, 0.0258, 0.6623]], "relaxed_in": "r²SCAN+rVV10", "starting_structure": "a calculated one from the Alexandria database"}, "values": {"band_gap_eV": 4.02, "gap_type": "indirect", "valence_top_at": "zone-boundary point k = (0.5, 0, 0)", "conduction_bottom_at": "Γ", "least_direct_gap_eV": 4.39, "least_direct_gap_at": "near k = (0.49, 0.1, −0.45)", "band_gap_with_spin_orbit_eV": 3.97, "least_direct_gap_with_spin_orbit_eV": 4.28}, "ground_state": {"method": "r²SCAN+rVV10", "program": "dft", "energy_above_hull_meV_per_atom": 75, "band_gap_eV": 3.4, "band_gap_with_spin_orbit_eV": 3.34, "magnetic_order": "none"}, "notes_on_the_results": {"on_the_method": {"known_error": "In our tests on ten ionic halides to which it gave 4 to 6 eV, HSE06 was 1.1 to 2.6 eV narrower than the measured band gap."}}, "run_times": {"this_property": ["HSE06 single point with band energies, 2 runs (10 atoms): 7 s (30 k-points, bands at 6 k-points) and 8 s (24 k-points, bands at 1 k-point) on 16 vCPUs (AMD EPYC).", "HSE06+SOC single point with band energies (10 atoms, 24 k-points, bands at 1 k-point): 33 s on 16 vCPUs (AMD EPYC).", "Together these used 13 vCPU-minutes."]}}